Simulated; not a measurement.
{"formula": "YNi5Si2", "space_group": "Immm", "property": "Bader charges", "method": {"name": "r²SCAN, with Bader's analysis of the density", "program": "our DFT code", "known_error": "In our tests on over 100 crystals, our DFT code's and VASP's mean charges of an element differed by 0.01 e in the median, and by about 0.3 e at most, in perchlorates, where our DFT code's match a calculation with all the electrons."}, "notes": ["Sites are numbered by element in the order of the structure's list, and are given only where an element's atoms differ by 0.05 e or more.", "A Bader charge is not an oxidation state: in a salt it's usually smaller, and in an alloy it also counts how the atoms share the space.", "Our own script averages the atoms' charges, and gives any maximum of the density on a bond between two like atoms of a non-metal or metalloid to those atoms.", "Electrons between the atoms, as in an electride, count as an atom's unless the density has a maximum there."], "structure": {"cell": {"a": 3.568, "b": 6.516, "c": 9.016}, "sites": [["Y", "2a", 0, 0, 0], ["Ni", "2d", 0.5, 0, 0.5], ["Ni", "8l", 0, 0.1878, 0.3512], ["Si", "4j", 0.5, 0, 0.255]], "relaxed_in": "r²SCAN", "starting_structure": "a calculated one from the Alexandria database"}, "values": {"mean_charges_e": {"Y": 1.73, "Ni": -0.43, "Si": 0.21}, "charges_of_unlike_sites_e": {"Ni1": -0.39, "Ni2": -0.44}, "mean_basin_volumes_Å3": {"Y": 14.3, "Ni": 13.2, "Si": 12.4}}, "ground_state": {"method": "r²SCAN", "program": "our DFT code", "energy_above_hull_meV_per_atom": 34, "magnetic_order": "none"}, "run_times": {"this_property": ["Our DFT code, r²SCAN single point with Bader charges (8 atoms, 864 k-points): 40 s on 4 vCPUs (AMD EPYC)."]}}